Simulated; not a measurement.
{"formula": "MnGaTaO6", "space_group": "P4_2nm", "property": "dielectric response", "method": {"name": "r²SCAN+U (U = 1.7 eV on Mn) finite displacements for the vibrations and the Born charges, by forces and Berry phases, and HSE06 perturbation theory for the electronic permittivity, at 0 K, in its magnetic order", "program": "dft", "known_error": "In our tests of this method on magnetic insulators in which HSE06 gave a value, most of them with a U, the electronic permittivity was typically 5% from the measured one (12 crystals, whose mean errors reached 10%), and the static one typically 7% (15, many measured at room temperature, whose mean errors reached 21%)."}, "notes": ["Perturbation theory here doesn't take r²SCAN with spin, so the electronic permittivity is HSE06's, on the same structure.", "The indices and the reflectance, at normal incidence, hold well below the gap and above the vibrations, and the polarisability is by Clausius and Mossotti's relation. A single permittivity is a mean over directions, and the single index and the reflectance follow from the mean electronic permittivity. The principal indices are listed lowest first, and the birefringence is their spread.", "Tensors have x along a and y in the plane of a and b, and a Born tensor is that of the atom at its site's listed position, with a row for each direction of the field. An element's sites are numbered in the structure's order.", "The listed frequencies are harmonic, at Γ and transverse, with each degenerate set given once. Stability away from Γ wasn't calculated.", "The static permittivity is for a cell that keeps its shape, so it leaves out any part from a piezoelectric strain.", "The values leave out spin–orbit coupling.", "The remaining notes are on the crystal's structure and ground state.", "In our tests on oxides, the gap in r²SCAN with a U missed measured ones by 0.5 eV on average, and was about as often too wide as too narrow.", "r²SCAN+U can choose the wrong magnetic order, or give one to a crystal that really has none."], "caution": "Some of these results are doubtful; see the notes after them.", "values": {"static_permittivity": 24.2, "electronic_permittivity": 5.59, "ionic_permittivity": 18.6, "refractive_index": 2.36, "principal_refractive_indices": [2.313, 2.313, 2.464], "birefringence": 0.151, "reflectance_below_the_gap": 0.164, "electronic_polarisability_Å3_per_formula_unit": 13.4, "static_permittivity_tensor": [[24.4, 0, 0], [0, 24.4, 0], [0, 0, 23.8]], "electronic_permittivity_tensor": [[5.35, 0, 0], [0, 5.35, 0], [0, 0, 6.07]], "born_charges_e": [{"site": "Mn", "mean": 4.72, "tensor": [[4.49, -1.02, 0], [-1.02, 4.49, 0], [0, 0, 5.19]]}, {"site": "Ga", "mean": 3.81, "tensor": [[3.71, -0.6, 0], [-0.6, 3.71, 0], [0, 0, 4.03]]}, {"site": "Ta", "mean": 7.38, "tensor": [[6.99, -0.86, 0], [-0.86, 6.99, 0], [0, 0, 8.17]]}, {"site": "O1", "mean": -2.64, "tensor": [[-2.74, -1.5, -0.41], [-1.5, -2.74, -0.41], [-0.58, -0.58, -2.43]]}, {"site": "O2", "mean": -2.55, "tensor": [[-2.0, -0.85, -0.01], [-0.85, -2.0, -0.01], [-0.07, -0.07, -3.66]]}, {"site": "O3", "mean": -2.77, "tensor": [[-2.85, -1.68, 0.75], [-1.68, -2.85, 0.75], [0.5, 0.5, -2.61]]}], "infrared_active_frequencies_cm-1": [76, 163, 204, 226, 259, 277, 309, 317, 347, 358, 419, 438, 460, 496, 507, 535, 560, 572, 617, 683, 686, 822], "permittivity_that_each_adds": [0.17, 0.0, 1.58, 4.94, 1.23, 1.09, 0.02, 2.34, 0.28, 1.97, 0.31, 2.25, 0.04, 0.26, 0.02, 0.14, 1.84, 0.03, 0.06, 0.01, 0.05, 0.01], "other_optical_frequencies_cm-1": [144, 149, 221, 248, 275, 335, 371, 399, 437, 462, 554, 666, 687, 721, 846], "highest_polar_longitudinal_frequency_cm-1": 830}, "structure": {"cell": {"a": 4.565, "c": 8.905}, "sites": [["Mn", "2a", 0, 0, 0], ["Ga", "2a", 0, 0, 0.3319], ["Ta", "2a", 0, 0, 0.6653], ["O", "4c", 0.1912, 0.1912, 0.1617], ["O", "4c", 0.1933, 0.1933, 0.8374], ["O", "4c", 0.2044, 0.2044, 0.5012]], "relaxed_in": "r²SCAN+U (U = 1.7 eV on Mn)", "starting_structure": "a calculated one from the Alexandria database"}, "ground_state": {"method": "r²SCAN+U", "program": "dft", "energy_above_hull_meV_per_atom": 26, "magnetic_order": "antiferromagnetic"}, "notes_on_the_results": {"notes": ["Of the 18.6 that the ions add to the mean permittivity, 4.94 comes from the vibration at 226 cm⁻¹ (kinetic energy 50% Ga, 38% O and 10% Mn), 2.34 from that at 317 cm⁻¹ (56% Ga, 29% O and 13% Mn) and 2.25 from that at 438 cm⁻¹ (67% Mn and 33% O). The lowest vibration that adds 0.1 or more is at 76 cm⁻¹ (78% Ta and 14% Ga), and adds 0.17. The polar vibrations' mean frequency, weighted by what each adds and taken over inverse squares, is 268 cm⁻¹.", "The lowest optical vibration's kinetic energy is 78% Ta and 14% Ga, and the highest one's 98% O.", "Where the gap without exact exchange is narrow or closed, as it is here, HSE06's electronic permittivity can be far off.", "For comparison, the crystal was relaxed again and calculated wholly in PBEsol, with a U of 3.9 eV on Mn. Its volume there is 0.2% larger. Its gap on the k-mesh is then 0.94 eV. That gives a mean electronic permittivity of 6.96 and a static one of 24.8, with the lowest vibration at 75 cm⁻¹. That relaxation, and any run in PBEsol with phonons or Berry phases, count in this record's times, but not in its values."]}, "run_times": {"this_property": ["r²SCAN+U finite-difference Γ-point phonons with their ground state (36 atoms, 75 k-points, spin-polarised): 8.4 min on 16 vCPUs (AMD EPYC).", "r²SCAN+U single point with Berry-phase polarisation, 22 runs (36 atoms, 6×6×6 k-mesh, spin-polarised): 26 s to 6.3 min each on 16 vCPUs, summing to 56 min.", "HSE06 single point (36 atoms, 32 k-points, spin-polarised): 2.7 min on 16 vCPUs (Intel Xeon).", "HSE06 DFPT permittivity and Born charges with their ground state (36 atoms, 32 k-points, further k-points of its own for the field's response, spin-polarised): 16 min on 32 vCPUs (Intel Xeon).", "PBEsol+U single point (36 atoms, 32 k-points, spin-polarised): 21 s on 4 vCPUs (AMD EPYC).", "PBEsol+U single point, 2 runs (36 atoms, spin-polarised): 22 s (128 k-points) and 22 s (147 k-points) on 16 vCPUs (AMD EPYC).", "PBEsol+U relaxation (36 atoms, 75 k-points, spin-polarised, 5 steps): 27 s on 16 vCPUs (AMD EPYC).", "PBEsol+U single point with band energies, 2 runs (36 atoms, 147 k-points, spin-polarised): 21 s (bands at 3 k-points) and 36 s (bands at 38 k-points) on 16 vCPUs (AMD EPYC).", "PBEsol+U DFPT Γ-point phonons, permittivity and Born charges with their ground state (36 atoms, 75 k-points, further k-points of its own for the field's response, spin-polarised): 8.2 min on 16 vCPUs (Intel Xeon).", "Together these used 29 vCPU-hours."]}}